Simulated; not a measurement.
{"formula": "La12Zn5Sn", "space_group": "Immm", "property": "Mössbauer parameters", "of": {"nucleus": "119Sn"}, "method": {"name": "r²SCAN", "program": "dft", "known_error": "In our tests its isomer shifts missed 27 measured ones by 0.12 mm/s on average, and its splittings were typically a quarter off, and too large for tin(II)."}, "notes": ["The parameters are for atoms at rest. Velocities are for the γ ray of 23.87 keV. The splitting has the sign of eQVzz, for the excited level's tabulated quadrupole moment Q of −132 mb (Stone, IAEA, INDC(NDS)-0833, 2021).", "The isomer shift is against CaSnO₃ or SnO₂, from the density at the nucleus by a straight line that is fitted to the measured shifts of 27 sites. How well it ranks similar crystals hasn't been tested.", "Spin–orbit coupling is left out, which can move the gradients at and beside Sn. In our tests it moved some heavy elements' by next to nothing, and Bi's in Bi₂Se₃ by over half."], "structure": {"cell": {"a": 9.565, "b": 10.064, "c": 11.664}, "sites": [["La", "8l", 0, 0.1997, 0.2131], ["La", "8m", 0.2807, 0, 0.3182], ["La", "8n", 0.2874, 0.1882, 0], ["Zn", "2a", 0, 0, 0], ["Zn", "4g", 0, 0.3718, 0], ["Zn", "4j", 0.5, 0, 0.1228], ["Sn", "2c", 0.5, 0.5, 0]], "relaxed_in": "r²SCAN", "starting_structure": "a calculated one from the Alexandria database"}, "values": {"sites": {"Sn": {"isomer_shift_mm_per_s": 1.83, "quadrupole_splitting_mm_per_s": 0.77, "Vzz_1e21_V_per_m2": -9.33, "asymmetry": 0.03, "Vzz_axis": "along a"}}}, "ground_state": {"method": "r²SCAN", "program": "dft", "energy_above_hull_meV_per_atom": 52, "magnetic_order": "none"}, "notes_on_the_results": {"notes": ["By Löwdin's projections, Sn's valence shell holds 1.44 s and 3.19 p electrons, of which the p orbital along the axis of Vzz holds 1.09 electrons, and the two across it 1.05 each on average. These counts move charge from anions to cations, so they compare only between sites with like neighbours, and to about 0.03 electron. In our tests an imbalance of under 0.2 electron followed the gradient poorly. In a few test crystals an s electron was worth about +3.6 mm/s of shift, and a p electron −0.4."]}, "run_times": {"this_property": ["r²SCAN single point with electric field gradients, 2 runs (18 atoms): 31 s (192 k-points) and 72 s (7×7×7 k-mesh) on 16 vCPUs (Intel Xeon).", "r²SCAN single point (18 atoms, 192 k-points): 82 s on 16 vCPUs (Intel Xeon).", "Together these used 49 vCPU-minutes."]}}